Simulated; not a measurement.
{"subject": "diamond with In on 0.781% of the C sites (1.4×10²¹ cm⁻³)", "series": ["Dopants on 0.781% of the C sites of diamond (1.4×10²¹ cm⁻³)", "In in diamond"], "host": {"name": "diamond", "space_group": "Fd-3m", "conventional_vectors_ang": {"a": [3.56, 0.0, 0.0], "b": [0.0, 3.56, 0.0], "c": [0.0, 0.0, 3.56]}, "about": "Its lattice was relaxed beforehand in our DFT code, with r²SCAN.", "conduction_edge_at": "0.73 of the way from Γ to X", "valence_edge_at": "Γ"}, "cell": {"about": "One neutral dopant in a periodic cell with the undoped lattice, so the dopants form an ordered array, all of them substitutional, with no pairs, clusters or compensating defects. It doesn't show whether so much can be dissolved, or how much of it would be active in a real sample. In particular, one neutral dopant can't form a negative DX centre by taking another's electron.", "formula": "C127In", "nearest_dopants_apart_ang": 10.1, "vectors_ang": [[0.0, 7.119, 7.119], [7.119, 0.0, 7.119], [7.119, 7.119, 0.0]]}, "structure": {"method": "r²SCAN in VASP 6.6.1 (our patched build), on a k-mesh of 3×3×3, through Γ, with our own optimiser. PBEsol first relaxed 6 starts with no symmetry in a cell of 64 atoms: the dopant on its site, with its neighbours moved out or in, with a bond broken in either of two ways, and shaken. r²SCAN then relaxed the lowest few there, each with the symmetry that it nearly had, and the best once more with no symmetry and a bond stretched. The lowest, and up to three others that might be lower at this concentration, were then relaxed in this cell. A form with less symmetry is taken only if it's lower by about 0.03 eV. In r²SCAN, a dopant whose valence differs from the replaced atom's began with a moment, and unless one is given lost it, or was lower without it. A hybrid's own relaxation, which wasn't run, might trap a carrier that this leaves free.", "site": "C site, beside 4 C", "point_group": "-43m", "keeps_the_site's_symmetry": true, "dopant's_move_ang": 0.0, "bonds_ang": ["C 1.895", "C 1.895", "C 1.895", "C 1.895"], "moment_bohr_magnetons": 1.0, "the_replaced_atom's_bonds_ang": ["C 1.541", "C 1.541", "C 1.541", "C 1.541"], "atoms_near_the_dopant_ang": ["In 0.000 0.000 0.000", "C -1.094 1.094 1.094", "C 1.094 -1.094 1.094", "C 1.094 1.094 -1.094", "C -1.094 -1.094 -1.094", "C 1.825 1.825 -0.026", "C -1.825 -1.825 -0.026", "C 1.825 -0.026 1.825", "C 0.026 -1.825 1.825", "C -1.825 -0.026 -1.825", "C 0.026 1.825 -1.825", "C -0.026 1.825 1.825", "C -1.825 0.026 1.825", "C -1.825 1.825 0.026", "C -0.026 -1.825 -1.825", "C 1.825 0.026 -1.825", "C 1.825 -1.825 0.026", "C -0.887 -0.887 2.681", "C 0.887 0.887 2.681", "C -0.887 2.681 -0.887", "C -2.681 0.887 -0.887", "C 0.887 2.681 0.887", "C -2.681 -0.887 0.887", "C 2.681 -0.887 -0.887", "C 0.887 -2.681 -0.887", "C 0.887 -0.887 -2.681", "C 2.681 0.887 0.887", "C -0.887 -2.681 0.887", "C -0.887 0.887 -2.681", "C 0.000 0.000 3.567", "C 0.000 3.567 0.000", "C -3.567 0.000 0.000", "C 3.567 0.000 0.000", "C 0.000 -3.567 0.000", "C 0.000 0.000 -3.567", "C -2.701 2.701 0.886", "C -2.701 0.886 2.701", "C -0.886 2.701 2.701", "C 2.701 -2.701 0.886", "C 2.701 0.886 -2.701", "C -0.886 -2.701 -2.701", "C 0.886 -2.701 2.701", "C 2.701 -0.886 2.701", "C 0.886 2.701 -2.701", "C -2.701 -0.886 -2.701", "C 2.701 2.701 -0.886", "C -2.701 -2.701 -0.886"]}, "lattice_strain": {"method": "r²SCAN in VASP 6.6.1 (our patched build): the doped cell's stress, less the undoped cell's and corrected for the plane waves' cutoff and the forces left on its atoms, over the host's stiffness. This is the strain that would free the cell, to first order, averaged over the dopant's orientations. It includes the free carriers' own effect. The bands below are at the undoped lattice, and the gap's further change is the undoped host's under this strain, in r²SCAN.", "known_error": "Against measured lattices, for 17 dopants in Si, Ge, diamond, GaAs, GaSb and two oxides, the median error in the strain over the dopants' density was 0.25 Å³, or 9%, with every sign right, which passed our check. In those oxides, Nb's in SrTiO₃ was 1% too large, and Sn's in In₂O₃ 37% too small. It has no layered host.", "mean_linear_strain_percent": 0.772, "linear_strain_over_the_dopants'_density_ang3": 5.57, "gap's_further_change_eV": -0.053}, "bands": {"method": "Each method is a self-consistent run in VASP 6.6.1 (our patched build) on the structure above, with a Gaussian smearing of 0.08 eV and no spin–orbit coupling. Our own script unfolds its orbitals by projecting them on the host's Bloch states. A doped cell's band edge is where most of the weight of the host's edge state has gone, so the dopant's own states may lie in the gap beyond it. Where the dopant splits degenerate states, an edge or valley is the mean of those that fold onto one k-point of the cell. Changes are from the same cell with no dopant, and an edge's own shift is against the mean potential at the cores of the host's atoms beyond the dopant's neighbours. A share on an atom is that of the weight within all the atoms' spheres. Carriers count as free where over half of their orbital (or 35%, if that gives a whole number of them) lies on the host's few states nearest the edge, or nearly all on its nearest dozen, and the edge itself holds some. Two filled orbitals that share one such state evenly count as one. The plane waves reach 430 eV, with the PAW files C_GW and In_d_GW. Levels are from the doped cell's valence edge, and their ranges are over the k-points that were run. The dopant's own are the states with over a quarter of their weight on it, within the energies that were looked at. For these levels, an edge that isn't well defined is taken as the undoped cell's, aligned by the potential at the cores, or, in a cell with no free carriers or partly filled band, as its lowest empty level, if that is higher.", "known_error": "Which of a dopant's carriers are bound, and its own levels, weren't checked against measurements, and one dopant in a cell can't be a mixture of charge states. Mo on 6.25% of In₂O₃'s In sites has no free electrons here in HSE06, though measured Mo-doped films have 2 to 5×10²⁰ cm⁻³. In our tests on F in ZnO and Al in Si, a cutoff of 620 eV with finer grids moved the meta-GGAs' change of gap, Fermi level and mass by at most 1%. For Al in 54 atoms of Si, a finer k-mesh moved HSE06's by 3%, 1% and under 1%. The array's shape matters. For 147 dopants in two shapes of cell, scaled to one concentration, r²SCAN's change of gap differed by a median of 0.012 eV (28% of it), and for one in ten by over 0.04 eV, or more than its own size.", "HSE06, a screened hybrid": {"k_mesh": "2×2×2, through Γ", "spin": "It was started with a moment, and the array's moments are all parallel. An edge's level is the two spins' mean.", "outcome": "It gives no free carriers to the host's bands. The Fermi level lies in a partly filled band of the dopant's own making.", "moment_bohr_magnetons": {"cell": 1.0, "in_the_dopant's_sphere": 0.19, "in_its_neighbours'": 0.38}, "undoped_gap_eV": 5.295, "conduction_edge": {"shift_eV": 0.029, "weight_kept_percent": 95, "on_the_dopant_percent": 2.0, "minority_spin_over_majority_eV": 0.008}, "valence_edge": {"note": "It isn't well defined, since the dopant spreads its weight over levels that lie well apart.", "split_in_the_majority_spin_between": [{"shift_eV": -0.383, "weight_percent": 67}, {"shift_eV": 0.893, "weight_percent": 30}]}, "valence_band_at_the_level_that_one_hole_for_each_dopant_would_reach": {"slope_over_the_undoped_band's": 0.88, "at_each_pair_of_k_points": [0.81, 0.81, 0.93, 0.93], "with_only_the_seven_nearest_put_down_to_the_array": 0.9, "with_the_array's_own_slowing": 0.77, "weight_kept_percent": 73, "on_the_dopant_percent": 3.2, "mostly_in_its_shell": "p", "on_the_replaced_atom_when_undoped_percent": 0.8}, "impurity_bands_in_the_gap": [{"spin": "majority", "range_at_its_few_k_points_eV": [-0.03, 0.89], "on_the_dopant_percent": 27, "on_its_neighbours_percent": 37, "can_hold_electrons": 1}, {"spin": "minority", "range_at_its_few_k_points_eV": [0.56, 1.47], "on_the_dopant_percent": 29, "on_its_neighbours_percent": 38, "can_hold_electrons": 1}, {"spin": "majority", "range_at_its_few_k_points_eV": [0.53, 0.89], "on_the_dopant_percent": 23, "on_its_neighbours_percent": 33, "can_hold_electrons": 2}, {"spin": "minority", "range_at_its_few_k_points_eV": [1.12, 1.47], "on_the_dopant_percent": 26, "on_its_neighbours_percent": 35, "can_hold_electrons": 2}], "dopant's_own_levels": [{"shell": "p", "spin": "minority", "range_at_its_few_k_points_eV": [0.56, 0.57], "on_the_dopant_percent": 30}, {"shell": "p", "spin": "minority", "range_at_its_few_k_points_eV": [1.18, 1.33], "on_the_dopant_percent": 26}], "energies_looked_at_eV": [-1.2, 8.8], "notes": ["Its k-mesh is too coarse to give a wide band's mean level or filling, and may part one such band into several entries."]}, "r²SCAN, a meta-GGA": {"k_mesh": "6×6×6, through Γ", "spin": "It was started with a moment, and the array's moments are all parallel. An edge's level is the two spins' mean.", "outcome": "It gives no free carriers to the host's bands. The Fermi level lies in a partly filled band of the dopant's own making.", "moment_bohr_magnetons": {"cell": 1.0, "in_the_dopant's_sphere": 0.18, "in_its_neighbours'": 0.37}, "undoped_gap_eV": 4.33, "conduction_edge": {"shift_eV": 0.032, "weight_kept_percent": 94, "on_the_dopant_percent": 1.7, "minority_spin_over_majority_eV": 0.01}, "valence_edge": {"note": "It isn't well defined, since the dopant spreads its weight over levels that lie well apart.", "split_in_the_majority_spin_between": [{"shift_eV": -0.374, "weight_percent": 67}, {"shift_eV": 0.886, "weight_percent": 29}]}, "valence_band_at_the_level_that_one_hole_for_each_dopant_would_reach": {"slope_over_the_undoped_band's": 0.88, "at_each_pair_of_k_points": [0.81, 0.81, 0.92, 0.93], "with_only_the_seven_nearest_put_down_to_the_array": 0.9, "with_the_array's_own_slowing": 0.77, "weight_kept_percent": 72, "on_the_dopant_percent": 3.4, "mostly_in_its_shell": "p", "on_the_replaced_atom_when_undoped_percent": 0.8}, "impurity_bands_in_the_gap": [{"spin": "majority", "mean_eV": 0.19, "range_eV": [-0.02, 0.89], "filled_percent": 100, "on_the_dopant_percent": 25, "on_its_neighbours_percent": 36, "can_hold_electrons": 1}, {"spin": "minority", "mean_eV": 0.53, "range_eV": [0.34, 1.2], "filled_percent": 96, "on_the_dopant_percent": 28, "on_its_neighbours_percent": 37, "can_hold_electrons": 1}, {"spin": "majority", "mean_eV": 0.68, "range_eV": [0.52, 0.89], "filled_percent": 100, "on_the_dopant_percent": 23, "on_its_neighbours_percent": 34, "can_hold_electrons": 2}, {"spin": "minority", "mean_eV": 1.01, "range_eV": [0.86, 1.2], "filled_percent": 52, "on_the_dopant_percent": 26, "on_its_neighbours_percent": 35, "can_hold_electrons": 2}], "dopant's_own_levels": [{"shell": "p", "lies": "in the gap", "spin": "minority", "mean_eV": 0.78, "range_eV": [0.34, 1.07], "filled_percent": 80, "on_the_dopant_percent": 27}], "energies_looked_at_eV": [-1.5, 7.9]}, "TASK, a meta-GGA made for band gaps": {"k_mesh": "6×6×6, through Γ", "spin": "It was started with a moment, and the array's moments are all parallel. An edge's level is the two spins' mean.", "outcome": "It gives no free carriers to the host's bands. The Fermi level lies in a partly filled band of the dopant's own making.", "moment_bohr_magnetons": {"cell": 1.0, "in_the_dopant's_sphere": 0.19, "in_its_neighbours'": 0.38}, "undoped_gap_eV": 4.302, "conduction_edge": {"shift_eV": 0.038, "weight_kept_percent": 94, "on_the_dopant_percent": 1.5, "minority_spin_over_majority_eV": 0.013}, "valence_edge": {"note": "It isn't well defined, since the dopant spreads its weight over levels that lie well apart.", "split_in_the_majority_spin_between": [{"shift_eV": -0.444, "weight_percent": 62}, {"shift_eV": 0.825, "weight_percent": 35}]}, "impurity_bands_in_the_gap": [{"spin": "minority", "mean_eV": 0.37, "range_eV": [0.15, 1.13], "filled_percent": 96, "on_the_dopant_percent": 27, "on_its_neighbours_percent": 36, "can_hold_electrons": 1}, {"spin": "majority", "mean_eV": 0.58, "range_eV": [0.4, 0.83], "filled_percent": 100, "on_the_dopant_percent": 22, "on_its_neighbours_percent": 33, "can_hold_electrons": 2}, {"spin": "minority", "mean_eV": 0.91, "range_eV": [0.74, 1.13], "filled_percent": 52, "on_the_dopant_percent": 24, "on_its_neighbours_percent": 34, "can_hold_electrons": 2}], "dopant's_own_levels": [{"shell": "p", "lies": "in the gap", "spin": "minority", "mean_eV": 0.51, "range_eV": [0.15, 0.86], "filled_percent": 98, "on_the_dopant_percent": 26}], "energies_looked_at_eV": [-1.2, 7.8]}, "LAK, a meta-GGA made for gaps and bonding": {"k_mesh": "6×6×6, through Γ", "spin": "It was started with a moment, and the array's moments are all parallel. An edge's level is the two spins' mean.", "outcome": "It gives no free carriers to the host's bands. The Fermi level lies in a partly filled band of the dopant's own making.", "moment_bohr_magnetons": {"cell": 1.0, "in_the_dopant's_sphere": 0.22, "in_its_neighbours'": 0.38}, "undoped_gap_eV": 4.749, "conduction_edge": {"shift_eV": 0.029, "weight_kept_percent": 94, "on_the_dopant_percent": 1.8, "minority_spin_over_majority_eV": 0.01}, "valence_edge": {"note": "It isn't well defined, since the dopant spreads its weight over levels that lie well apart.", "split_in_the_majority_spin_between": [{"shift_eV": -0.366, "weight_percent": 69}, {"shift_eV": 0.973, "weight_percent": 27}]}, "valence_band_at_the_level_that_one_hole_for_each_dopant_would_reach": {"slope_over_the_undoped_band's": 0.87, "at_each_pair_of_k_points": [0.8, 0.8, 0.91, 0.92], "with_only_the_seven_nearest_put_down_to_the_array": 0.89, "with_the_array's_own_slowing": 0.76, "weight_kept_percent": 74, "on_the_dopant_percent": 3.2, "mostly_in_its_shell": "p", "on_the_replaced_atom_when_undoped_percent": 0.8}, "impurity_bands_in_the_gap": [{"spin": "majority", "mean_eV": 0.29, "range_eV": [0.09, 0.97], "filled_percent": 100, "on_the_dopant_percent": 26, "on_its_neighbours_percent": 37, "can_hold_electrons": 1}, {"spin": "minority", "mean_eV": 0.65, "range_eV": [0.46, 1.31], "filled_percent": 96, "on_the_dopant_percent": 28, "on_its_neighbours_percent": 38, "can_hold_electrons": 1}, {"spin": "majority", "mean_eV": 0.78, "range_eV": [0.63, 0.97], "filled_percent": 100, "on_the_dopant_percent": 24, "on_its_neighbours_percent": 34, "can_hold_electrons": 2}, {"spin": "minority", "mean_eV": 1.13, "range_eV": [0.99, 1.31], "filled_percent": 52, "on_the_dopant_percent": 26, "on_its_neighbours_percent": 35, "can_hold_electrons": 2}], "dopant's_own_levels": [{"shell": "p", "lies": "in the gap", "spin": "minority", "mean_eV": 0.94, "range_eV": [0.46, 1.23], "filled_percent": 72, "on_the_dopant_percent": 27}], "energies_looked_at_eV": [-1.5, 8.3]}, "agreement": "The methods agree on the number of free carriers."}, "run_times": ["PBEsol relaxation of a doped cell in VASP, 6 runs (64 atoms): 163 to 423 s each on 8 vCPUs (AMD EPYC).", "r²SCAN relaxation of a doped cell in VASP (64 atoms): 394 s on 8 vCPUs (AMD EPYC).", "r²SCAN relaxation of a doped cell in VASP, 2 runs (64 to 128 atoms): 938 to 1,600 s each on 32 vCPUs (AMD EPYC).", "r²SCAN stress of the doped cell in VASP (128 atoms): 2,347 s on 32 vCPUs (AMD EPYC).", "r²SCAN stress of the undoped cell in VASP (128 atoms): 1,058 s on 32 vCPUs (Intel Xeon).", "r²SCAN bands of the doped cell in VASP (128 atoms): 2,100 s on 32 vCPUs (Intel Xeon).", "r²SCAN bands of the undoped cell in VASP (128 atoms): 1,423 s on 32 vCPUs (AMD EPYC).", "TASK bands of the doped cell in VASP (128 atoms): 1,704 s on 32 vCPUs (Intel Xeon).", "TASK bands of the undoped cell in VASP (128 atoms): 909 s on 32 vCPUs (AMD EPYC).", "LAK bands of the doped cell in VASP (128 atoms): 1,281 s on 32 vCPUs (Intel Xeon).", "LAK bands of the undoped cell in VASP (128 atoms): 694 s on 32 vCPUs (AMD EPYC).", "HSE06 bands of the doped cell in VASP (128 atoms): 16,547 s on 32 vCPUs (AMD EPYC).", "HSE06 bands of the undoped cell in VASP (128 atoms): 4,579 s on 32 vCPUs (AMD EPYC)."]}